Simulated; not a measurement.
{"formula": "AgMg2GaTe4", "space_group": "I-42m", "property": "Bader charges", "method": {"name": "r²SCAN+rVV10, with Bader's analysis of the density", "program": "our DFT code", "known_error": "In our tests on over 100 crystals, our DFT code's and VASP's mean charges of an element differed by 0.01 e in the median, and by about 0.3 e at most, in perchlorates, where our DFT code's match a calculation with all the electrons."}, "notes": ["A Bader charge is not an oxidation state: in a salt it's usually smaller, and in an alloy it also counts how the atoms share the space.", "Our own script averages the atoms' charges, and gives any maximum of the density on a bond between two like atoms of a non-metal or metalloid to those atoms.", "The values leave out spin–orbit coupling.", "The remaining notes are on the crystal's structure and ground state.", "r²SCAN+rVV10 puts Cu's and Ag's filled d levels too high, so such a compound's gap is typically 0.6 to 1.1 eV too narrow, and can close.", "With spin–orbit coupling a gap in r²SCAN+rVV10 is usually too narrow, so it needn't be nearer the real one than the gap without."], "values": {"mean_charges_e": {"Ag": 0.16, "Mg": 1.6, "Ga": 0.75, "Te": -1.03}, "mean_basin_volumes_Å3": {"Ag": 25.8, "Mg": 7.6, "Ga": 17.9, "Te": 48.8}}, "structure": {"cell": {"a": 6.402, "c": 12.402}, "sites": [["Ag", "2a", 0, 0, 0], ["Mg", "4d", 0, 0.5, 0.25], ["Ga", "2b", 0, 0, 0.5], ["Te", "8i", 0.2385, 0.2385, 0.3793]], "relaxed_in": "r²SCAN+rVV10", "starting_structure": "a calculated one from the Alexandria database"}, "ground_state": {"method": "r²SCAN+rVV10", "program": "our DFT code", "energy_above_hull_meV_per_atom": 15, "magnetic_order": "none"}, "run_times": {"this_property": ["Our DFT code, r²SCAN+rVV10 single point with Bader charges (8 atoms, 147 k-points): 23 s on 4 vCPUs (AMD EPYC)."]}}